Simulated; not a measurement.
{"formula": "KOsCl2F6", "space_group": "Pmmn", "property": "altermagnetism and spin splitting", "method": {"name": "r²SCAN+rVV10", "program": "dft", "known_error": "Its classing of a given order agreed with a second analysis for all 137 antiferromagnets in our tests, so it is as sure as the calculated order and structure."}, "notes": ["These values belong to the calculated collinear order, which may well not be the real one, and another order would have others.", "The values leave out spin–orbit coupling.", "The remaining notes are on the crystal's structure and ground state.", "Without a U, the gap in r²SCAN+rVV10 of a compound with moments on an open d shell can be several times too narrow.", "With spin–orbit coupling a gap in r²SCAN+rVV10 is usually too narrow, so it needn't be nearer the real one than the gap without.", "The magnetic orders were compared without spin–orbit coupling, which is strong on Os, and can change which is lowest.", "r²SCAN+rVV10 can choose the wrong magnetic order, or give one to a crystal that really has none."], "caution": "The crystal's structure or ground state is in some doubt; see the notes after the results.", "values": {"is_altermagnet": false, "largest_spin_moment_within_a_sphere_μB": 1.39}, "structure": {"origin_choice": 2, "cell": {"a": 6.015, "b": 8.841, "c": 8.038}, "sites": [["K", "2a", 0.25, 0.25, 0.2018], ["Os", "2b", 0.25, 0.75, 0.2141], ["Cl", "4e", 0.25, 0.6368, 0.7022], ["F", "4e", 0.25, 0.5364, 0.2133], ["F", "4f", 0.5245, 0.25, 0.6246], ["F", "4f", 0.5263, 0.25, 0.952]], "relaxed_in": "r²SCAN+rVV10", "starting_structure": "a calculated one from the Alexandria database"}, "ground_state": {"method": "r²SCAN+rVV10", "program": "dft", "energy_above_hull_meV_per_atom": 81, "magnetic_order": "antiferromagnetic"}, "notes_on_the_results": {"notes": ["In the calculated order, spins are opposed in all of the Os–Os pairs at 6.01 Å and in half at 6.36 Å. The real crystal's pattern can be another.", "It isn't an altermagnet, since a translation takes one spin's atoms to the other's, which makes the two spins' bands the same at every k-point. None of the orders that were searched is one.", "The remaining notes are on the crystal's structure and ground state.", "The crystal's relaxation moved far from the starting structure.", "The ground state's band edges weren't searched for again with spin–orbit coupling, so its gap with that may be too wide."]}}